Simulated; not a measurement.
{"formula": "SrPt2Au4", "space_group": "I4/mmm", "property": "plasma frequency and Fermi velocity", "method": {"name": "r²SCAN", "program": "The DFT code and BoltzTraP2 26.3.1", "known_error": "In our tests on 28 metals, its plasma frequencies missed the measured ones by 13% in the median and were mostly too high, most of all in the magnets Fe and FeSn, at 1.7 and 2.6 times the measured."}, "notes": ["BoltzTraP2 interpolated the bands from 405 irreducible k-points. The sums over the Fermi surface are at 300 K, without spin–orbit coupling. The plasma frequency is Drude's, unscreened. All electrons are taken to have one mean free path λ, which isn't calculated. Correlations that make electrons heavier are left out."], "values": {"plasma_frequency_eV": 4.27, "rms_fermi_velocity_1e5_m_per_s": 5.79, "resistivity_times_mean_free_path_1e-16_ohm_m2": 16.9, "lowest_plasma_frequency_eV": 3.09, "highest_plasma_frequency_eV": 4.75, "resistivity_times_mean_free_path_along_best_axis_1e-16_ohm_m2": 14.1, "resistivity_times_mean_free_path_along_worst_axis_1e-16_ohm_m2": 28.0}, "structure": {"cell": {"a": 6.989, "c": 5.476}, "sites": [["Sr", "2a", 0, 0, 0], ["Pt", "4d", 0, 0.5, 0.25], ["Au", "8h", 0.3014, 0.3014, 0]], "relaxed_in": "r²SCAN", "starting_structure": "a calculated one from the Alexandria database"}, "ground_state": {"method": "r²SCAN", "program": "dft", "energy_above_hull_meV_per_atom": 57, "magnetic_order": "none"}, "notes_on_the_results": {"notes": ["The plasma frequency is 4.75 eV in the ab plane and 3.09 along c, with a root mean square of 4.27. On their own k-mesh, these sums have 0.40 states per eV and atom at the Fermi level.", "The resistivity times λ is 14.1 × 10⁻¹⁶ Ω m² in the ab plane and 28.0 along c, with a harmonic mean of 16.9."]}, "run_times": {"this_property": ["r²SCAN single point with band energies, 2 runs (7 atoms, 7×7×7 k-mesh): 18 s (bands at 75 k-points) and 24 s (bands at 150 k-points) on 4 vCPUs (AMD EPYC).", "r²SCAN single point with band energies, 3 runs (7 atoms, 7×7×7 k-mesh): from 10 s (bands at 405 k-points) to 16 s (bands at 320 k-points) on 16 vCPUs (AMD EPYC), summing to 40 s.", "BoltzTraP2, band interpolation and Boltzmann transport, 3 runs (7 atoms, 5 bands): from 8 s (405 irreducible k-points) to 10 s (75 irreducible k-points) on 4 vCPUs (Intel Xeon), summing to 27 s.", "Together these used 15 vCPU-minutes."]}}